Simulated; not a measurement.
{"material": "amorphous Ti₀.₉Nb₀.₁O₂.₀₅ on GaN", "family": "amorphous insulators on GaN and silicon carbide", "design": {"channel": "GaN", "host": "Ti", "guest": "Nb", "share": 0.1, "nitrogen": 0}, "what": "one periodic stack of amorphous Ti₀.₉Nb₀.₁O₂.₀₅ and GaN(0001), with two interfaces", "formula": "Ga120Nb4Ti32H18N120O83", "method": "Quenched from the melt with the learned potential PET-MAD, and partly relaxed in r²SCAN with the channel's inner planes held. The barriers use this stack's line-up, HSE06 edges for the channel, and dielectric-dependent PBE0 edges for the vibrating glass. The channel is two mirrored halves, whose backs are capped with hydrogen and face each other across a gap.", "check_against_measurements": {"summary": "Barriers for holes were compared with 18 photoemission values from three groups, mostly of simple oxides on GaN. A change of insulator within one group's values was 0.63 eV off, against 1.03 eV for predicting no change, but among the metal oxides alone it was hardly better than predicting no change. Barriers for electrons failed the same check (1.6 eV off, no better than no change), and oxynitrides, the interface's own dipole and the other properties are unchecked.", "properties": {"barrier for holes": {"bar": "missed, with an error in a change of 0.63 eV, where 0.5 was allowed and predicting no change gives 1.03", "least_change_taken_as_resolved": "0.65 eV"}}, "failed": {"barrier for electrons": "an error in a change of 1.63 eV, against a bar of 0.50 and 1.60 for predicting no change"}}, "known_limit": "Against 12 measured cases on GaN and SiC, ten of this method's conduction edges were within about 0.8 eV, as often high as low. MgO's was about 3 eV too low, and that of an oxide of Al and Ti 1.5 eV too high. So a change in the barrier for electrons between insulators was no better than predicting none.", "caveats": ["By our own rule, a cell is partly crystallised if its cations' strongest Bragg peak is over half a perfect crystal's. Glassy ones have 0.15 to 0.4 of it, and some lie between.", "The hybrid's gaps of these glasses can miss those of real films by about 2 eV either way. Silica's is 9.9 eV against a measured 8.9 (Afanas'ev and Stesmans, 2000), and MgO's barriers on GaN are 2.3 eV for holes and 0.1 for electrons, against a measured 1.2 and 2.8 (Supardan and colleagues, 2019)."], "against_photoemission": "This very pair wasn't compared. In the check's TiO₂ on GaN, the insulator's conduction edge over the channel's valence edge is 0.53 eV above one group's measured value, and the barrier for holes is 0.34 eV above one group's measured value. This design may miss by another amount.", "quench_ps": 13.8, "partly_crystallised": false, "strongest_bragg_peak_of_the_cations": 0.234, "barriers_ev": {"electrons": 0.558, "holes": 0.942}, "r2scan_gap_at_one_k_point_ev": 2.371, "largest_force_left_ev_angstrom": 0.11, "structure_from_learned_potential": {"lattice_angstrom": [[9.567, 5.524, 0.0], [-9.567, 5.524, 0.0], [0.0, 0.0, 46.017]], "sites_fractional": [["Ga", 0.9964, 0.5015, 0.6087], ["Ga", 0.1623, 0.8327, 0.6121], ["Ga", 0.9984, 0.9982, 0.6088], ["Ga", 0.1589, 0.3304, 0.6127], ["Ga", 0.3306, 0.6652, 0.6092], ["Ga", 0.3334, 0.1686, 0.6088], ["Ga", 0.4969, 0.5, 0.6093], ["Ga", 0.6613, 0.831, 0.6103], ["Ga", 0.5008, 0.0018, 0.6097], ["Ga", 0.6669, 0.3352, 0.6085], ["Ga", 0.8312, 0.6667, 0.6074], ["Ga", 0.8311, 0.167, 0.6083], ["N", 0.1653, 0.6687, 0.5965], ["N", 0.3311, 0.9992, 0.5971], ["N", 0.1645, 0.1681, 0.5962], ["N", 0.3266, 0.4939, 0.5964], ["N", 0.4972, 0.834, 0.5956], ["N", 0.499, 0.3343, 0.5952], ["N", 0.6628, 0.6661, 0.5955], ["N", 0.8298, 0.997, 0.5964], ["N", 0.6653, 0.1681, 0.5951], ["N", 0.8306, 0.5006, 0.5941], ["N", 0.9994, 0.8339, 0.5948], ["N", 0.9995, 0.3347, 0.5958], ["Ga", 0.1666, 0.6675, 0.5538], ["Ga", 0.3326, 0.9993, 0.554], ["Ga", 0.1665, 0.1677, 0.5537], ["Ga", 0.3318, 0.4983, 0.5538], ["Ga", 0.4998, 0.8335, 0.5534], ["Ga", 0.5001, 0.3337, 0.5531], ["Ga", 0.666, 0.6666, 0.5532], ["Ga", 0.8327, 0.999, 0.5536], ["Ga", 0.6663, 0.1669, 0.553], ["Ga", 0.833, 0.4999, 0.5526], ["Ga", 0.0007, 0.8336, 0.5531], ["Ga", 0.001, 0.3338, 0.5535], ["N", 0.0, 0.5, 0.5394], ["N", 0.1667, 0.8333, 0.5394], ["N", 0.0, 0.0, 0.5394], ["N", 0.1667, 0.3333, 0.5394], ["N", 0.3333, 0.6667, 0.5394], ["N", 0.3333, 0.1667, 0.5394], ["N", 0.5, 0.5, 0.5394], ["N", 0.6667, 0.8333, 0.5394], ["N", 0.5, 0.0, 0.5394], ["N", 0.6667, 0.3333, 0.5394], ["N", 0.8333, 0.6667, 0.5394], ["N", 0.8333, 0.1667, 0.5394], ["Ga", 0.0, 0.5, 0.4968], ["Ga", 0.1667, 0.8333, 0.4968], ["Ga", 0.0, 0.0, 0.4968], ["Ga", 0.1667, 0.3333, 0.4968], ["Ga", 0.3333, 0.6667, 0.4968], ["Ga", 0.3333, 0.1667, 0.4968], ["Ga", 0.5, 0.5, 0.4968], ["Ga", 0.6667, 0.8333, 0.4968], ["Ga", 0.5, 0.0, 0.4968], ["Ga", 0.6667, 0.3333, 0.4968], ["Ga", 0.8333, 0.6667, 0.4968], ["Ga", 0.8333, 0.1667, 0.4968], ["N", 0.1667, 0.6667, 0.4829], ["N", 0.3333, 1.0, 0.4829], ["N", 0.1667, 0.1667, 0.4829], ["N", 0.3333, 0.5, 0.4829], ["N", 0.5, 0.8333, 0.4829], ["N", 0.5, 0.3333, 0.4829], ["N", 0.6667, 0.6667, 0.4829], ["N", 0.8333, 1.0, 0.4829], ["N", 0.6667, 0.1667, 0.4829], ["N", 0.8333, 0.5, 0.4829], ["N", 0.0, 0.8333, 0.4829], ["N", 1.0, 0.3333, 0.4829], ["Ga", 0.1667, 0.6667, 0.4404], ["Ga", 0.3333, 1.0, 0.4404], ["Ga", 0.1667, 0.1667, 0.4404], ["Ga", 0.3333, 0.5, 0.4404], ["Ga", 0.5, 0.8333, 0.4404], ["Ga", 0.5, 0.3333, 0.4404], ["Ga", 0.6667, 0.6667, 0.4404], ["Ga", 0.8333, 1.0, 0.4404], ["Ga", 0.6667, 0.1667, 0.4404], ["Ga", 0.8333, 0.5, 0.4404], ["Ga", 0.0, 0.8333, 0.4404], ["Ga", 1.0, 0.3333, 0.4404], ["N", 0.0, 0.5, 0.4265], ["N", 0.1667, 0.8333, 0.4265], ["N", 0.0, 0.0, 0.4265], ["N", 0.1667, 0.3333, 0.4265], ["N", 0.3333, 0.6667, 0.4265], ["N", 0.3333, 0.1667, 0.4265], ["N", 0.5, 0.5, 0.4265], ["N", 0.6667, 0.8333, 0.4265], ["N", 0.5, 0.0, 0.4265], ["N", 0.6667, 0.3333, 0.4265], ["N", 0.8333, 0.6667, 0.4265], ["N", 0.8333, 0.1667, 0.4265], ["Ga", 0.0, 0.5, 0.384], ["Ga", 0.1667, 0.8333, 0.384], ["Ga", 0.0, 0.0, 0.384], ["Ga", 0.1667, 0.3333, 0.384], ["Ga", 0.3333, 0.6667, 0.384], ["Ga", 0.3333, 0.1667, 0.384], ["Ga", 0.5, 0.5, 0.384], ["Ga", 0.6667, 0.8333, 0.384], ["Ga", 0.5, 0.0, 0.384], ["Ga", 0.6667, 0.3333, 0.384], ["Ga", 0.8333, 0.6667, 0.384], ["Ga", 0.8333, 0.1667, 0.384], ["N", 0.1667, 0.6667, 0.3701], ["N", 0.3333, 1.0, 0.3701], ["N", 0.1667, 0.1667, 0.3701], ["N", 0.3333, 0.5, 0.3701], ["N", 0.5, 0.8333, 0.3701], ["N", 0.5, 0.3333, 0.3701], ["N", 0.6667, 0.6667, 0.3701], ["N", 0.8333, 1.0, 0.3701], ["N", 0.6667, 0.1667, 0.3701], ["N", 0.8333, 0.5, 0.3701], ["N", 0.0, 0.8333, 0.3701], ["N", 1.0, 0.3333, 0.3701], ["H", 0.3333, 1.0, 0.3479], ["H", 0.1667, 0.1667, 0.3479], ["H", 0.3333, 0.5, 0.3479], ["H", 0.5, 0.8333, 0.3479], ["H", 0.6667, 0.6667, 0.3479], ["H", 0.6667, 0.1667, 0.3479], ["H", 0.8333, 0.5, 0.3479], ["H", 0.0, 0.8333, 0.3479], ["H", 1.0, 0.3333, 0.3479], ["Ga", 0.0011, 0.5013, 0.0018], ["Ga", 0.1672, 0.8335, 0.0001], ["Ga", 0.0031, 0.0031, 0.9996], ["Ga", 0.1655, 0.3293, 0.999], ["Ga", 0.3332, 0.6609, 0.9983], ["Ga", 0.3379, 0.1681, 0.0018], ["Ga", 0.5026, 0.5003, 0.0005], ["Ga", 0.6661, 0.8318, 0.9989], ["Ga", 0.5016, 0.0005, 0.9994], ["Ga", 0.6672, 0.3335, 0.0006], ["Ga", 0.835, 0.6676, 0.0011], ["Ga", 0.8335, 0.1642, 0.0004], ["N", 0.1713, 0.6691, 0.0138], ["N", 0.3361, 0.9989, 0.0143], ["N", 0.1697, 0.1678, 0.0143], ["N", 0.3323, 0.4954, 0.0137], ["N", 0.4979, 0.8309, 0.0127], ["N", 0.502, 0.3348, 0.0149], ["N", 0.6684, 0.6693, 0.0144], ["N", 0.8334, 0.9968, 0.0137], ["N", 0.6684, 0.1668, 0.0139], ["N", 0.834, 0.4995, 0.0146], ["N", 0.0009, 0.8352, 0.0139], ["N", 0.9992, 0.331, 0.0139], ["Ga", 0.1683, 0.6677, 0.0562], ["Ga", 0.334, 0.9996, 0.0564], ["Ga", 0.167, 0.1672, 0.0565], ["Ga", 0.333, 0.4993, 0.056], ["Ga", 0.4994, 0.8327, 0.0556], ["Ga", 0.5004, 0.3339, 0.0568], ["Ga", 0.6669, 0.6675, 0.0564], ["Ga", 0.8333, 0.999, 0.0561], ["Ga", 0.6669, 0.1667, 0.0563], ["Ga", 0.8333, 0.4998, 0.0567], ["Ga", 0.0003, 0.8339, 0.0563], ["Ga", 0.0001, 0.3327, 0.0563], ["N", 0.0, 0.5, 0.0703], ["N", 0.1667, 0.8333, 0.0703], ["N", 0.0, 0.0, 0.0703], ["N", 0.1667, 0.3333, 0.0703], ["N", 0.3333, 0.6667, 0.0703], ["N", 0.3333, 0.1667, 0.0703], ["N", 0.5, 0.5, 0.0703], ["N", 0.6667, 0.8333, 0.0703], ["N", 0.5, 0.0, 0.0703], ["N", 0.6667, 0.3333, 0.0703], ["N", 0.8333, 0.6667, 0.0703], ["N", 0.8333, 0.1667, 0.0703], ["Ga", 0.0, 0.5, 0.1129], ["Ga", 0.1667, 0.8333, 0.1129], ["Ga", 0.0, 0.0, 0.1129], ["Ga", 0.1667, 0.3333, 0.1129], ["Ga", 0.3333, 0.6667, 0.1129], ["Ga", 0.3333, 0.1667, 0.1129], ["Ga", 0.5, 0.5, 0.1129], ["Ga", 0.6667, 0.8333, 0.1129], ["Ga", 0.5, 0.0, 0.1129], ["Ga", 0.6667, 0.3333, 0.1129], ["Ga", 0.8333, 0.6667, 0.1129], ["Ga", 0.8333, 0.1667, 0.1129], ["N", 0.1667, 0.6667, 0.1268], ["N", 0.3333, 1.0, 0.1268], ["N", 0.1667, 0.1667, 0.1268], ["N", 0.3333, 0.5, 0.1268], ["N", 0.5, 0.8333, 0.1268], ["N", 0.5, 0.3333, 0.1268], ["N", 0.6667, 0.6667, 0.1268], ["N", 0.8333, 1.0, 0.1268], ["N", 0.6667, 0.1667, 0.1268], ["N", 0.8333, 0.5, 0.1268], ["N", 0.0, 0.8333, 0.1268], ["N", 1.0, 0.3333, 0.1268], ["Ga", 0.1667, 0.6667, 0.1693], ["Ga", 0.3333, 1.0, 0.1693], ["Ga", 0.1667, 0.1667, 0.1693], ["Ga", 0.3333, 0.5, 0.1693], ["Ga", 0.5, 0.8333, 0.1693], ["Ga", 0.5, 0.3333, 0.1693], ["Ga", 0.6667, 0.6667, 0.1693], ["Ga", 0.8333, 1.0, 0.1693], ["Ga", 0.6667, 0.1667, 0.1693], ["Ga", 0.8333, 0.5, 0.1693], ["Ga", 0.0, 0.8333, 0.1693], ["Ga", 1.0, 0.3333, 0.1693], ["N", 0.0, 0.5, 0.1832], ["N", 0.1667, 0.8333, 0.1832], ["N", 0.0, 0.0, 0.1832], ["N", 0.1667, 0.3333, 0.1832], ["N", 0.3333, 0.6667, 0.1832], ["N", 0.3333, 0.1667, 0.1832], ["N", 0.5, 0.5, 0.1832], ["N", 0.6667, 0.8333, 0.1832], ["N", 0.5, 0.0, 0.1832], ["N", 0.6667, 0.3333, 0.1832], ["N", 0.8333, 0.6667, 0.1832], ["N", 0.8333, 0.1667, 0.1832], ["Ga", 0.0, 0.5, 0.2258], ["Ga", 0.1667, 0.8333, 0.2258], ["Ga", 0.0, 0.0, 0.2258], ["Ga", 0.1667, 0.3333, 0.2258], ["Ga", 0.3333, 0.6667, 0.2258], ["Ga", 0.3333, 0.1667, 0.2258], ["Ga", 0.5, 0.5, 0.2258], ["Ga", 0.6667, 0.8333, 0.2258], ["Ga", 0.5, 0.0, 0.2258], ["Ga", 0.6667, 0.3333, 0.2258], ["Ga", 0.8333, 0.6667, 0.2258], ["Ga", 0.8333, 0.1667, 0.2258], ["N", 0.1667, 0.6667, 0.2397], ["N", 0.3333, 1.0, 0.2397], ["N", 0.1667, 0.1667, 0.2397], ["N", 0.3333, 0.5, 0.2397], ["N", 0.5, 0.8333, 0.2397], ["N", 0.5, 0.3333, 0.2397], ["N", 0.6667, 0.6667, 0.2397], ["N", 0.8333, 1.0, 0.2397], ["N", 0.6667, 0.1667, 0.2397], ["N", 0.8333, 0.5, 0.2397], ["N", 0.0, 0.8333, 0.2397], ["N", 1.0, 0.3333, 0.2397], ["H", 0.3333, 1.0, 0.2618], ["H", 0.1667, 0.1667, 0.2618], ["H", 0.3333, 0.5, 0.2618], ["H", 0.5, 0.8333, 0.2618], ["H", 0.6667, 0.6667, 0.2618], ["H", 0.6667, 0.1667, 0.2618], ["H", 0.8333, 0.5, 0.2618], ["H", 0.0, 0.8333, 0.2618], ["H", 1.0, 0.3333, 0.2618], ["O", 0.0249, 0.9976, 0.6491], ["Ti", 0.7519, 0.6609, 0.7117], ["O", 0.5416, 0.487, 0.8501], ["O", 0.8166, 0.4744, 0.9122], ["O", 0.6018, 0.9711, 0.7969], ["O", 0.5232, 0.1462, 0.7589], ["O", 0.1767, 0.5649, 0.9042], ["O", 0.4895, 0.3845, 0.7512], ["O", 0.4991, 0.1486, 0.6994], ["O", 0.741, 0.0867, 0.7007], ["O", 0.3581, 0.4349, 0.8032], ["O", 0.5335, 0.0285, 0.9591], ["O", 0.6237, 0.7061, 0.8006], ["Ti", 0.1355, 0.483, 0.9416], ["O", 0.3318, 0.257, 0.8728], ["Ti", 0.2534, 0.5089, 0.7832], ["O", 0.8701, 0.362, 0.6955], ["O", 0.6642, 0.4612, 0.6958], ["Ti", 0.922, 0.2465, 0.6794], ["O", 0.3384, 0.6417, 0.6481], ["O", 0.6382, 0.8328, 0.9584], ["Ti", 0.0995, 0.3994, 0.8803], ["O", 0.0304, 0.5232, 0.9626], ["O", 0.3693, 0.6658, 0.8047], ["Ti", 0.4059, 0.486, 0.7253], ["Ti", 0.5053, 0.1649, 0.9338], ["Ti", 0.5158, 0.3662, 0.6701], ["O", 0.1047, 0.2388, 0.8927], ["O", 0.6611, 0.3551, 0.6485], ["O", 0.9311, 0.355, 0.8648], ["O", 0.3054, 0.5537, 0.705], ["Ti", 0.1985, 0.0105, 0.9413], ["Ti", 0.2697, 0.887, 0.8374], ["O", 0.1476, 0.0679, 0.7013], ["Nb", 0.5611, 0.1145, 0.7968], ["O", 0.5341, 0.5268, 0.9613], ["O", 0.0194, 0.0616, 0.8485], ["Ti", 0.3496, 0.2847, 0.7848], ["O", 0.7302, 0.2735, 0.8088], ["Ti", 0.9778, 0.8044, 0.6704], ["O", 0.1837, 0.9582, 0.8577], ["Ti", 0.6305, 0.3979, 0.832], ["O", 0.077, 0.4107, 0.7988], ["Ti", 0.6729, 0.9992, 0.9379], ["O", 0.5619, 0.6217, 0.7036], ["O", 0.0024, 0.1888, 0.7091], ["O", 0.6755, 0.332, 0.8638], ["Ti", 0.4969, 0.6444, 0.9344], ["O", 0.918, 0.8604, 0.8014], ["Ti", 0.8957, 0.2742, 0.7957], ["O", 0.6333, 0.603, 0.9115], ["Ti", 0.7903, 0.3235, 0.8914], ["O", 0.3473, 0.0417, 0.9161], ["O", 0.1325, 0.319, 0.9586], ["Ti", 0.5602, 0.8082, 0.7758], ["O", 0.2014, 0.791, 0.7281], ["O", 0.6258, 0.7991, 0.6496], ["O", 0.197, 0.817, 0.8009], ["O", 0.8229, 0.0272, 0.913], ["Nb", 0.9966, 0.1507, 0.9288], ["O", 0.5274, 0.02, 0.6492], ["O", 0.4892, 0.277, 0.8062], ["O", 0.3385, 0.1994, 0.6492], ["Ti", 0.1679, 0.1532, 0.6674], ["Ti", 0.1581, 0.0971, 0.8737], ["O", 0.7575, 0.548, 0.8134], ["Ti", 0.1273, 0.7311, 0.7666], ["O", 0.4333, 0.8505, 0.7553], ["O", 0.6442, 0.3347, 0.9609], ["O", 0.8387, 0.2092, 0.7583], ["O", 0.2558, 0.5001, 0.8578], ["O", 0.2808, 0.136, 0.7502], ["Ti", 0.0029, 0.0452, 0.8099], ["O", 0.7374, 0.6676, 0.7501], ["O", 0.3263, 0.6119, 0.9586], ["Ti", 0.4822, 0.6843, 0.6711], ["O", 0.8545, 0.8316, 0.6973], ["Ti", 0.4624, 0.4179, 0.8885], ["O", 0.8235, 0.6442, 0.9615], ["O", 0.0377, 0.0426, 0.9601], ["O", 0.9791, 0.3257, 0.9192], ["O", 0.178, 0.596, 0.7582], ["Ti", 0.1315, 0.1639, 0.7343], ["Nb", 0.6966, 0.5094, 0.9369], ["O", 0.9839, 0.0618, 0.7563], ["O", 0.1594, 0.8587, 0.9607], ["O", 0.4356, 0.0384, 0.8275], ["Ti", 0.8363, 0.4797, 0.6739], ["O", 0.6983, 0.9028, 0.7499], ["Ti", 0.3584, 0.6761, 0.8811], ["O", 0.119, 0.2865, 0.6539], ["O", 0.5114, 0.7161, 0.8575], ["O", 0.4606, 0.8317, 0.6953], ["O", 0.3011, 0.7816, 0.8627], ["O", 0.1337, 0.8293, 0.6515], ["Ti", 0.5581, 0.0294, 0.6863], ["O", 0.8235, 0.124, 0.9605], ["O", 0.3773, 0.3232, 0.701], ["O", 0.8424, 0.6754, 0.6472], ["Ti", 0.4492, 0.2214, 0.732], ["O", 0.4883, 0.7805, 0.9122], ["O", 0.8915, 0.1256, 0.8092], ["Ti", 0.4796, 0.6077, 0.8272], ["O", 0.188, 0.1508, 0.8007], ["O", 0.2352, 0.3499, 0.7518], ["Nb", 0.3265, 0.7225, 0.7273], ["O", 0.4977, 0.4992, 0.6504], ["O", 0.659, 0.1588, 0.9131], ["Ti", 0.8074, 0.6893, 0.7868], ["O", 0.9209, 0.6466, 0.6967], ["O", 0.376, 0.5024, 0.908], ["O", 0.9611, 0.4897, 0.6474], ["O", 0.3468, 0.156, 0.9618], ["O", 0.4263, 0.6228, 0.7537], ["O", 0.5256, 0.3324, 0.9146], ["Ti", 0.8324, 0.0736, 0.7358], ["O", 0.0891, 0.0302, 0.9108], ["O", 0.8307, 0.1678, 0.6477], ["O", 0.9483, 0.6599, 0.7702]]}, "structure_after_r2scan": {"lattice_angstrom": [[9.567, 5.524, 0.0], [-9.567, 5.524, 0.0], [0.0, 0.0, 46.017]], "sites_fractional": [["Ga", 0.9987, 0.4987, 0.6098], ["Ga", 0.1647, 0.8332, 0.6119], ["Ga", 0.9992, 0.9973, 0.6081], ["Ga", 0.1641, 0.3332, 0.6105], ["Ga", 0.3327, 0.6655, 0.6091], ["Ga", 0.3351, 0.1687, 0.6087], ["Ga", 0.4992, 0.4995, 0.6092], ["Ga", 0.662, 0.8309, 0.6107], ["Ga", 0.5026, 0.0024, 0.6098], ["Ga", 0.6677, 0.3344, 0.6091], ["Ga", 0.8332, 0.6651, 0.6074], ["Ga", 0.8328, 0.1667, 0.6095], ["N", 0.1654, 0.6671, 0.5968], ["N", 0.3328, 0.9995, 0.597], ["N", 0.1663, 0.1675, 0.5958], ["N", 0.3311, 0.4966, 0.5958], ["N", 0.4985, 0.8344, 0.5956], ["N", 0.5011, 0.3338, 0.5951], ["N", 0.6657, 0.6668, 0.5958], ["N", 0.8306, 0.9976, 0.5967], ["N", 0.6684, 0.1686, 0.5955], ["N", 0.8339, 0.4988, 0.5949], ["N", 0.0005, 0.8326, 0.5948], ["N", 0.0002, 0.3332, 0.5955], ["Ga", 0.1663, 0.667, 0.554], ["Ga", 0.333, 0.9994, 0.554], ["Ga", 0.1669, 0.1675, 0.5533], ["Ga", 0.3327, 0.499, 0.5534], ["Ga", 0.4999, 0.8337, 0.5535], ["Ga", 0.5004, 0.3336, 0.5531], ["Ga", 0.6664, 0.6669, 0.5534], ["Ga", 0.8325, 0.9994, 0.5537], ["Ga", 0.667, 0.1671, 0.5533], ["Ga", 0.8336, 0.4995, 0.553], ["Ga", 0.0007, 0.8333, 0.553], ["Ga", 0.0004, 0.3336, 0.5534], ["N", 0.0, 0.5, 0.5394], ["N", 0.1667, 0.8333, 0.5394], ["N", 0.0, 0.0, 0.5394], ["N", 0.1667, 0.3333, 0.5394], ["N", 0.3333, 0.6667, 0.5394], ["N", 0.3333, 0.1667, 0.5394], ["N", 0.5, 0.5, 0.5394], ["N", 0.6667, 0.8333, 0.5394], ["N", 0.5, 0.0, 0.5394], ["N", 0.6667, 0.3333, 0.5394], ["N", 0.8333, 0.6667, 0.5394], ["N", 0.8333, 0.1667, 0.5394], ["Ga", 0.0, 0.5, 0.4968], ["Ga", 0.1667, 0.8333, 0.4968], ["Ga", 0.0, 0.0, 0.4968], ["Ga", 0.1667, 0.3333, 0.4968], ["Ga", 0.3333, 0.6667, 0.4968], ["Ga", 0.3333, 0.1667, 0.4968], ["Ga", 0.5, 0.5, 0.4968], ["Ga", 0.6667, 0.8333, 0.4968], ["Ga", 0.5, 0.0, 0.4968], ["Ga", 0.6667, 0.3333, 0.4968], ["Ga", 0.8333, 0.6667, 0.4968], ["Ga", 0.8333, 0.1667, 0.4968], ["N", 0.1667, 0.6667, 0.4829], ["N", 0.3333, 1.0, 0.4829], ["N", 0.1667, 0.1667, 0.4829], ["N", 0.3333, 0.5, 0.4829], ["N", 0.5, 0.8333, 0.4829], ["N", 0.5, 0.3333, 0.4829], ["N", 0.6667, 0.6667, 0.4829], ["N", 0.8333, 1.0, 0.4829], ["N", 0.6667, 0.1667, 0.4829], ["N", 0.8333, 0.5, 0.4829], ["N", 0.0, 0.8333, 0.4829], ["N", 1.0, 0.3333, 0.4829], ["Ga", 0.1667, 0.6667, 0.4404], ["Ga", 0.3333, 1.0, 0.4404], ["Ga", 0.1667, 0.1667, 0.4404], ["Ga", 0.3333, 0.5, 0.4404], ["Ga", 0.5, 0.8333, 0.4404], ["Ga", 0.5, 0.3333, 0.4404], ["Ga", 0.6667, 0.6667, 0.4404], ["Ga", 0.8333, 1.0, 0.4404], ["Ga", 0.6667, 0.1667, 0.4404], ["Ga", 0.8333, 0.5, 0.4404], ["Ga", 0.0, 0.8333, 0.4404], ["Ga", 1.0, 0.3333, 0.4404], ["N", 0.0, 0.5, 0.4265], ["N", 0.1667, 0.8333, 0.4265], ["N", 0.0, 0.0, 0.4265], ["N", 0.1667, 0.3333, 0.4265], ["N", 0.3333, 0.6667, 0.4265], ["N", 0.3333, 0.1667, 0.4265], ["N", 0.5, 0.5, 0.4265], ["N", 0.6667, 0.8333, 0.4265], ["N", 0.5, 0.0, 0.4265], ["N", 0.6667, 0.3333, 0.4265], ["N", 0.8333, 0.6667, 0.4265], ["N", 0.8333, 0.1667, 0.4265], ["Ga", 0.0, 0.5, 0.384], ["Ga", 0.1667, 0.8333, 0.384], ["Ga", 0.0, 0.0, 0.384], ["Ga", 0.1667, 0.3333, 0.384], ["Ga", 0.3333, 0.6667, 0.384], ["Ga", 0.3333, 0.1667, 0.384], ["Ga", 0.5, 0.5, 0.384], ["Ga", 0.6667, 0.8333, 0.384], ["Ga", 0.5, 0.0, 0.384], ["Ga", 0.6667, 0.3333, 0.384], ["Ga", 0.8333, 0.6667, 0.384], ["Ga", 0.8333, 0.1667, 0.384], ["N", 0.1667, 0.6667, 0.3701], ["N", 0.3333, 1.0, 0.3701], ["N", 0.1667, 0.1667, 0.3701], ["N", 0.3333, 0.5, 0.3701], ["N", 0.5, 0.8333, 0.3701], ["N", 0.5, 0.3333, 0.3701], ["N", 0.6667, 0.6667, 0.3701], ["N", 0.8333, 1.0, 0.3701], ["N", 0.6667, 0.1667, 0.3701], ["N", 0.8333, 0.5, 0.3701], ["N", 0.0, 0.8333, 0.3701], ["N", 1.0, 0.3333, 0.3701], ["H", 0.3333, 1.0, 0.3479], ["H", 0.1667, 0.1667, 0.3479], ["H", 0.3333, 0.5, 0.3479], ["H", 0.5, 0.8333, 0.3479], ["H", 0.6667, 0.6667, 0.3479], ["H", 0.6667, 0.1667, 0.3479], ["H", 0.8333, 0.5, 0.3479], ["H", 0.0, 0.8333, 0.3479], ["H", 1.0, 0.3333, 0.3479], ["Ga", 0.0002, 0.5019, 0.002], ["Ga", 0.1663, 0.8342, 1.0], ["Ga", 0.0018, 0.0034, 0.9995], ["Ga", 0.1648, 0.3298, 0.9991], ["Ga", 0.332, 0.6614, 0.9984], ["Ga", 0.336, 0.1684, 0.0017], ["Ga", 0.5011, 0.501, 0.0003], ["Ga", 0.6646, 0.8328, 0.9986], ["Ga", 0.5005, 0.0015, 0.9994], ["Ga", 0.6659, 0.3342, 0.0006], ["Ga", 0.8338, 0.6681, 0.0011], ["Ga", 0.8331, 0.1657, 0.0011], ["N", 0.1706, 0.6699, 0.0138], ["N", 0.3351, 0.9998, 0.0142], ["N", 0.1684, 0.1679, 0.0143], ["N", 0.3314, 0.4961, 0.0137], ["N", 0.497, 0.8318, 0.0126], ["N", 0.5006, 0.3353, 0.0148], ["N", 0.6672, 0.6702, 0.0141], ["N", 0.8324, 0.9973, 0.0136], ["N", 0.6674, 0.1678, 0.014], ["N", 0.8329, 0.5002, 0.0145], ["N", 0.9999, 0.8357, 0.0138], ["N", 0.9994, 0.3323, 0.0141], ["Ga", 0.1683, 0.6679, 0.0562], ["Ga", 0.3338, 0.9997, 0.0564], ["Ga", 0.1668, 0.1673, 0.0564], ["Ga", 0.3328, 0.4992, 0.056], ["Ga", 0.4993, 0.8329, 0.0556], ["Ga", 0.5001, 0.334, 0.0567], ["Ga", 0.6667, 0.6676, 0.0563], ["Ga", 0.833, 0.9988, 0.0561], ["Ga", 0.6666, 0.1669, 0.0564], ["Ga", 0.833, 0.4999, 0.0567], ["Ga", 0.0001, 0.834, 0.0562], ["Ga", 0.0002, 0.3329, 0.0564], ["N", 0.0, 0.5, 0.0703], ["N", 0.1667, 0.8333, 0.0703], ["N", 0.0, 0.0, 0.0703], ["N", 0.1667, 0.3333, 0.0703], ["N", 0.3333, 0.6667, 0.0703], ["N", 0.3333, 0.1667, 0.0703], ["N", 0.5, 0.5, 0.0703], ["N", 0.6667, 0.8333, 0.0703], ["N", 0.5, 0.0, 0.0703], ["N", 0.6667, 0.3333, 0.0703], ["N", 0.8333, 0.6667, 0.0703], ["N", 0.8333, 0.1667, 0.0703], ["Ga", 0.0, 0.5, 0.1129], ["Ga", 0.1667, 0.8333, 0.1129], ["Ga", 0.0, 0.0, 0.1129], ["Ga", 0.1667, 0.3333, 0.1129], ["Ga", 0.3333, 0.6667, 0.1129], ["Ga", 0.3333, 0.1667, 0.1129], ["Ga", 0.5, 0.5, 0.1129], ["Ga", 0.6667, 0.8333, 0.1129], ["Ga", 0.5, 0.0, 0.1129], ["Ga", 0.6667, 0.3333, 0.1129], ["Ga", 0.8333, 0.6667, 0.1129], ["Ga", 0.8333, 0.1667, 0.1129], ["N", 0.1667, 0.6667, 0.1268], ["N", 0.3333, 1.0, 0.1268], ["N", 0.1667, 0.1667, 0.1268], ["N", 0.3333, 0.5, 0.1268], ["N", 0.5, 0.8333, 0.1268], ["N", 0.5, 0.3333, 0.1268], ["N", 0.6667, 0.6667, 0.1268], ["N", 0.8333, 1.0, 0.1268], ["N", 0.6667, 0.1667, 0.1268], ["N", 0.8333, 0.5, 0.1268], ["N", 0.0, 0.8333, 0.1268], ["N", 1.0, 0.3333, 0.1268], ["Ga", 0.1667, 0.6667, 0.1693], ["Ga", 0.3333, 1.0, 0.1693], ["Ga", 0.1667, 0.1667, 0.1693], ["Ga", 0.3333, 0.5, 0.1693], ["Ga", 0.5, 0.8333, 0.1693], ["Ga", 0.5, 0.3333, 0.1693], ["Ga", 0.6667, 0.6667, 0.1693], ["Ga", 0.8333, 1.0, 0.1693], ["Ga", 0.6667, 0.1667, 0.1693], ["Ga", 0.8333, 0.5, 0.1693], ["Ga", 0.0, 0.8333, 0.1693], ["Ga", 1.0, 0.3333, 0.1693], ["N", 0.0, 0.5, 0.1832], ["N", 0.1667, 0.8333, 0.1832], ["N", 0.0, 0.0, 0.1832], ["N", 0.1667, 0.3333, 0.1832], ["N", 0.3333, 0.6667, 0.1832], ["N", 0.3333, 0.1667, 0.1832], ["N", 0.5, 0.5, 0.1832], ["N", 0.6667, 0.8333, 0.1832], ["N", 0.5, 0.0, 0.1832], ["N", 0.6667, 0.3333, 0.1832], ["N", 0.8333, 0.6667, 0.1832], ["N", 0.8333, 0.1667, 0.1832], ["Ga", 0.0, 0.5, 0.2258], ["Ga", 0.1667, 0.8333, 0.2258], ["Ga", 0.0, 0.0, 0.2258], ["Ga", 0.1667, 0.3333, 0.2258], ["Ga", 0.3333, 0.6667, 0.2258], ["Ga", 0.3333, 0.1667, 0.2258], ["Ga", 0.5, 0.5, 0.2258], ["Ga", 0.6667, 0.8333, 0.2258], ["Ga", 0.5, 0.0, 0.2258], ["Ga", 0.6667, 0.3333, 0.2258], ["Ga", 0.8333, 0.6667, 0.2258], ["Ga", 0.8333, 0.1667, 0.2258], ["N", 0.1667, 0.6667, 0.2397], ["N", 0.3333, 1.0, 0.2397], ["N", 0.1667, 0.1667, 0.2397], ["N", 0.3333, 0.5, 0.2397], ["N", 0.5, 0.8333, 0.2397], ["N", 0.5, 0.3333, 0.2397], ["N", 0.6667, 0.6667, 0.2397], ["N", 0.8333, 1.0, 0.2397], ["N", 0.6667, 0.1667, 0.2397], ["N", 0.8333, 0.5, 0.2397], ["N", 0.0, 0.8333, 0.2397], ["N", 1.0, 0.3333, 0.2397], ["H", 0.3333, 1.0, 0.2618], ["H", 0.1667, 0.1667, 0.2618], ["H", 0.3333, 0.5, 0.2618], ["H", 0.5, 0.8333, 0.2618], ["H", 0.6667, 0.6667, 0.2618], ["H", 0.6667, 0.1667, 0.2618], ["H", 0.8333, 0.5, 0.2618], ["H", 0.0, 0.8333, 0.2618], ["H", 1.0, 0.3333, 0.2618], ["O", 0.0253, 0.9953, 0.6481], ["Ti", 0.7525, 0.6707, 0.7104], ["O", 0.5387, 0.4953, 0.8494], ["O", 0.8091, 0.4754, 0.9121], ["O", 0.6127, 0.9925, 0.7961], ["O", 0.527, 0.1644, 0.7575], ["O", 0.1713, 0.5669, 0.905], ["O", 0.4962, 0.4084, 0.7514], ["O", 0.4928, 0.1741, 0.697], ["O", 0.7106, 0.0858, 0.704], ["O", 0.3645, 0.4535, 0.8031], ["O", 0.5308, 0.0322, 0.9592], ["O", 0.6364, 0.7305, 0.7995], ["Ti", 0.1349, 0.4842, 0.9423], ["O", 0.3277, 0.2592, 0.8717], ["Ti", 0.2574, 0.5258, 0.7839], ["O", 0.8619, 0.3655, 0.6958], ["O", 0.6685, 0.4715, 0.6956], ["Ti", 0.9634, 0.3085, 0.6721], ["O", 0.3387, 0.6442, 0.6481], ["O", 0.636, 0.8382, 0.958], ["Ti", 0.0871, 0.399, 0.8813], ["O", 0.0264, 0.5218, 0.9628], ["O", 0.3743, 0.6814, 0.8053], ["Ti", 0.4142, 0.5081, 0.7259], ["Ti", 0.4984, 0.1661, 0.9338], ["Ti", 0.512, 0.3609, 0.6704], ["O", 0.0974, 0.2388, 0.8914], ["O", 0.6648, 0.3562, 0.6491], ["O", 0.9182, 0.3551, 0.8656], ["O", 0.3112, 0.5745, 0.7055], ["Ti", 0.1939, 0.0098, 0.9411], ["Ti", 0.2678, 0.8941, 0.8364], ["O", 0.1476, 0.0896, 0.7003], ["Nb", 0.5633, 0.1294, 0.7955], ["O", 0.5286, 0.525, 0.961], ["O", 0.0128, 0.0608, 0.8471], ["Ti", 0.3515, 0.3013, 0.7843], ["O", 0.7307, 0.2865, 0.8089], ["Ti", 0.9822, 0.7997, 0.6701], ["O", 0.1832, 0.9645, 0.857], ["Ti", 0.6304, 0.4113, 0.8311], ["O", 0.0803, 0.4287, 0.7989], ["Ti", 0.6746, 0.0073, 0.9391], ["O", 0.5664, 0.6391, 0.7023], ["O", 0.0058, 0.2255, 0.7065], ["O", 0.6613, 0.3372, 0.8636], ["Ti", 0.491, 0.6416, 0.9329], ["O", 0.9313, 0.8766, 0.797], ["Ti", 0.8987, 0.2924, 0.7952], ["O", 0.6277, 0.6047, 0.9113], ["Ti", 0.7747, 0.3243, 0.8907], ["O", 0.3422, 0.0412, 0.916], ["O", 0.1334, 0.3194, 0.9587], ["Ti", 0.5794, 0.8359, 0.7737], ["O", 0.2035, 0.8104, 0.7296], ["O", 0.6264, 0.8066, 0.6499], ["O", 0.1869, 0.8202, 0.8006], ["O", 0.8217, 0.0306, 0.9134], ["Nb", 0.9963, 0.1523, 0.9285], ["O", 0.5324, 0.0318, 0.649], ["O", 0.4912, 0.2912, 0.8051], ["O", 0.3371, 0.199, 0.649], ["Ti", 0.1631, 0.155, 0.6651], ["Ti", 0.1539, 0.1018, 0.8728], ["O", 0.7582, 0.5658, 0.8135], ["Ti", 0.1175, 0.7371, 0.7663], ["O", 0.4478, 0.8758, 0.7538], ["O", 0.6406, 0.3373, 0.961], ["O", 0.8427, 0.2385, 0.7576], ["O", 0.2385, 0.5027, 0.8582], ["O", 0.2837, 0.1629, 0.7493], ["Ti", 0.0063, 0.0592, 0.8085], ["O", 0.7408, 0.6873, 0.7484], ["O", 0.3219, 0.6114, 0.9589], ["Ti", 0.4805, 0.7063, 0.6725], ["O", 0.8597, 0.8361, 0.6939], ["Ti", 0.4603, 0.4197, 0.8875], ["O", 0.8186, 0.645, 0.9615], ["O", 0.0347, 0.0411, 0.9599], ["O", 0.9796, 0.326, 0.9202], ["O", 0.1834, 0.6133, 0.7583], ["Ti", 0.1355, 0.197, 0.7317], ["Nb", 0.6905, 0.5101, 0.9373], ["O", 0.9928, 0.0944, 0.7534], ["O", 0.1565, 0.859, 0.9607], ["O", 0.4314, 0.046, 0.8248], ["Ti", 0.8305, 0.4821, 0.6752], ["O", 0.719, 0.9322, 0.7496], ["Ti", 0.3445, 0.6739, 0.88], ["O", 0.1315, 0.3016, 0.6515], ["O", 0.5047, 0.7177, 0.8577], ["O", 0.4497, 0.8442, 0.6941], ["O", 0.2956, 0.7869, 0.8618], ["O", 0.1412, 0.8322, 0.6514], ["Ti", 0.5478, 0.0447, 0.6867], ["O", 0.8228, 0.1298, 0.9611], ["O", 0.3848, 0.3453, 0.7014], ["O", 0.8517, 0.6604, 0.6471], ["Ti", 0.4532, 0.2443, 0.7319], ["O", 0.4728, 0.7705, 0.9119], ["O", 0.8979, 0.1432, 0.8074], ["Ti", 0.4912, 0.6275, 0.8256], ["O", 0.1913, 0.1684, 0.8009], ["O", 0.2427, 0.3774, 0.7518], ["Nb", 0.3288, 0.7406, 0.7285], ["O", 0.5, 0.4908, 0.6494], ["O", 0.6536, 0.162, 0.9132], ["Ti", 0.8095, 0.7032, 0.7856], ["O", 0.9268, 0.6511, 0.6973], ["O", 0.3685, 0.4955, 0.9076], ["O", 0.9747, 0.4686, 0.6497], ["O", 0.3421, 0.1557, 0.9616], ["O", 0.4361, 0.6472, 0.7535], ["O", 0.5189, 0.3327, 0.9147], ["Ti", 0.8368, 0.1094, 0.733], ["O", 0.0884, 0.0354, 0.9102], ["O", 0.8444, 0.1776, 0.6495], ["O", 0.9367, 0.6525, 0.7691]]}, "definitions": "The barrier for holes is the channel's valence edge less the insulator's, and that for electrons is the insulator's conduction edge less the channel's. By our own rule, the glass's valence edge passes over one filled level for every 20 anions, which in oxides usually puts it 0.2 to 0.7 eV under the highest, and with nitrogen can put it further. Its conduction edge passes over up to as many empty levels that are spread over fewer than ten atoms.", "run_times": ["r²SCAN and HSE06 on the channel's crystal (4 atoms): 11 s on 16 vCPUs (Intel Xeon).", "melt, quench and vibrations of the glass with PET-MAD, 6 runs (107 atoms): 1,034 to 2,140 s each on 4 vCPUs (AMD EPYC, Intel Xeon).", "r²SCAN relaxation of the glass in the DFT code, 6 runs (107 atoms): 153 to 2,472 s each on 16 vCPUs (AMD EPYC, Intel Xeon).", "levels of the glass in the DFT code, once with HSE06 and twice with dielectric-dependent PBE0, 6 runs (107 atoms): 268 to 558 s each on 16 vCPUs (AMD EPYC, Intel Xeon).", "melt and quench of the insulator on the channel with PET-MAD, 10 runs (287 atoms): 1,084 to 1,875 s each on 16 vCPUs (AMD EPYC).", "r²SCAN relaxation of the stack in the DFT code, 10 runs (377 atoms): 315 to 702 s each on 16 vCPUs (AMD EPYC, Intel Xeon)."]}